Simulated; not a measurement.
{"formula": "La12Co6Zn", "space_group": "Im-3", "property": "orbital make-up of the electronic states", "method": {"name": "r²SCAN, with Löwdin's projections of the states", "program": "our DFT code", "known_error": "In our tests on 61 crystals, our DFT code and VASP agreed within 0.05 eV on a centre and 1 point on a share nine times in ten, but another choice of orbitals often changes a share by 10 to 60% of itself, and typically moves a centre by 0.1 eV, or by 0.3 for an early metal's d and 0.7 for a metal's p."}, "notes": ["Our DFT code projects the states on free atoms' orbitals, made orthogonal by Löwdin's method, and our own script averages over energy, so counts and shares are approximate.", "A shell's centre is the mean energy of the middle 80% of its filled states, over all its element's atoms, and its marks are the means around their 10% and 90% points. Its count includes its share of the bonds, so a formally empty shell has one too.", "In our tests against measurement (in arXiv:1505.05245 and arXiv:2007.11150), r²SCAN put the d states of Zn and Cd 1.6 to 3.2 eV too high.", "Energies are from the Fermi level, and states are counted down to −12 eV, or −17 for La 5d and Zn 3d. A shell may have gaps between its marks, so its centre is a mean and needn't be a level. Weight in a distant band can pull a mark far out, and the centre too.", "Densities of states are of both spins, and are converged to about 5%, except beside narrow peaks and in dips. Those at the Fermi level are averaged over about 0.1 eV, so beside a steep edge they take in its tail.", "The rest of the states lies in shells that aren't named, such as most elements' outer s, or in no orbital, as between the atoms. Most metals' empty p shells aren't projected on, so their neighbours' counts and shares take in part of that weight.", "The d shell of La is wide enough to take in part of the neighbours' states, so its weight in the filled states and at the Fermi level can be too high.", "The f shell of La is empty in the free atom, so its count is mixed in from other states, and its weight in the filled states and at the Fermi level depends much on the projection.", "The remaining notes are on the crystal's structure and ground state.", "r²SCAN puts the magnetic metals Cr, Fe and Co too low in energy beside many of their compounds, so one that has been made can seem unstable, most of all where that element is among its competing phases.", "r²SCAN can give a metal moments that are too large, or that the real one lacks, and can choose the wrong order."], "caution": "The crystal's structure or ground state is in some doubt; see the notes after the results.", "structure": {"cell": {"a": 10.138}, "sites": [["La", "24g", 0, 0.192, 0.3089], ["Co", "12e", 0.1119, 0, 0.5], ["Zn", "2a", 0, 0, 0]], "relaxed_in": "r²SCAN", "starting_structure": "a calculated one from the Alexandria database"}, "values": {"filled_shells": {"La 5d": {"electrons_per_atom": 2.3, "centre_eV": -1.46, "lower_mark_eV": -3.1, "upper_mark_eV": -0.3}, "La 4f": {"electrons_per_atom": 0.2, "centre_eV": -1.17, "lower_mark_eV": -2.5, "upper_mark_eV": -0.2}, "Co 3d": {"electrons_per_atom": 7.9, "centre_eV": -1.73, "lower_mark_eV": -2.8, "upper_mark_eV": -0.7}, "Zn 3d": {"electrons_per_atom": 10.0, "centre_eV": -6.9, "lower_mark_eV": -6.9, "upper_mark_eV": -6.9}}, "states_at_the_fermi_level_per_eV_per_atom": 0.85, "mean_states_per_eV_per_atom_in_ranges_from_the_fermi_level": {"−1.5 to 0 eV": 1.39, "−0.3 to 0 eV": 0.96, "0 to 0.3 eV": 0.77, "0 to 1.5 eV": 1.3}, "shares_at_the_fermi_level_percent": {"La 5d": 52, "Co 3d": 24, "La 4f": 6, "the rest": 17}, "states_at_the_fermi_level_per_eV_per_atom_of_its_element": {"La 5d": 0.71, "La 4f": 0.078, "Co 3d": 0.66, "Zn 3d": 0.004}}, "ground_state": {"method": "r²SCAN", "program": "our DFT code", "energy_above_hull_meV_per_atom": 72, "magnetic_order": "ferrimagnetic"}, "notes_on_the_results": {"notes": ["Within 1.5 eV of the Fermi level the density of states, per eV and atom and averaged over about 0.1 eV, is highest (1.87) at −1.45 eV. It stays above half of that from −2.63 to −0.12 eV, which reaches beyond those 1.5 eV. Within 1.5 eV of the Fermi level it is lowest (0.75) at +0.20 eV.", "The remaining notes are on the crystal's structure and ground state.", "A non-collinear magnetic order, of which none was calculated, is likely to be lower."]}, "run_times": {"this_property": ["Our DFT code, r²SCAN single point with density of states (19 atoms, 5×5×5 k-mesh, 9×9×9 k-mesh for the density of states, spin-polarised): 5.1 min on 16 vCPUs (AMD EPYC)."]}}